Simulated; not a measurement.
{"formula": "Nb2Se", "space_group": "C2/m", "property": "vacancy", "of": {"defect": "Nb vacancy", "site": ["Nb", "4i", 0.2172, 0, 0.1221], "charge": 0}, "method": {"name": "r²SCAN supercell, relaxed in a fixed cell", "program": "dft", "known_error": "In 25 pure metals the vacancy's energy was 0.3 eV from the measured one on average and up to 1.1 eV off; no alloy or metallic compound was checked, and of magnetic compounds only two oxides, whose O vacancies were 0.3 and 0.9 eV too high."}, "notes": ["It is in a supercell of 60 atoms that repeats every 9.4 Å.", "In the compound the chemical potential of Nb is at most its element's, and wherever it is lower, the vacancy costs less by as much.", "An element's sites are numbered in the order in which the structure lists them."], "structure": {"cell": {"a": 14.044, "b": 3.434, "c": 9.35, "beta": 92.42}, "sites": [["Nb", "4i", 0.0849, 0, 0.3978], ["Nb", "4i", 0.2172, 0, 0.1221], ["Nb", "4i", 0.2565, 0, 0.6229], ["Nb", "4i", 0.4141, 0, 0.3546], ["Se", "4i", 0.1401, 0, 0.8594], ["Se", "4i", 0.4235, 0, 0.8148]], "relaxed_in": "r²SCAN", "starting_structure": "a measured one from the Crystallography Open Database"}, "values": {"formation_energy_with_its_atom_put_in_its_element_eV": 0.8, "the_same_with_no_atom_moved_eV": 1.13, "element_as": "bcc Nb (space group Im-3m)", "change_of_net_moment_muB": 0.0}, "ground_state": {"method": "r²SCAN", "program": "dft", "energy_above_hull_meV_per_atom": 0, "magnetic_order": "none"}, "notes_on_the_results": {"notes": ["Of the sites that DFT relaxed, the cheapest is Nb2.", "Relaxing moves the nearest atoms: 5 Se by 0.09 Å inwards on average; 4 Nb by 0.06 Å outwards on average.", "A learned potential (PET-OMat) gave DFT its first guess, and found no other low minimum by pushing the atoms around this vacancy. Further sites were relaxed only with that potential, which puts Nb4, Nb1 and Nb3 higher, though it can misrank them."]}, "run_times": {"this_property": ["The learned potential PET-OMat, relaxations of a supercell with a vacancy (59 atoms, 4 defect positions): 36 s on 16 vCPUs (AMD EPYC).", "r²SCAN relaxation in a fixed cell, 2 runs (16 k-points, 5 steps): 65 s (59 atoms) and 65 s (60 atoms) on 16 vCPUs (AMD EPYC).", "r²SCAN single point, 5 runs: from 21 s (12 atoms, 640 k-points) to 3.0 min (59 atoms, 128 k-points) on 16 vCPUs (AMD EPYC), summing to 6.6 min.", "r²SCAN single point (12 atoms, 80 k-points): 14 s on 4 vCPUs (AMD EPYC).", "Together these used 2.5 vCPU-hours.", "Its runs, timed or not, include those on the perfect crystal, but not any shared ones behind its element's energy."]}}